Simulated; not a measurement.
{"formula": "RbNaSn2Br6", "space_group": "R3", "property": "spin–orbit splittings at the band edges", "method": {"name": "r²SCAN with spin–orbit coupling", "program": "dft", "known_error": "In our tests on 11 semiconductors with no atom heavier than tellurium, r²SCAN's split-off energies were typically 5% under the measured ones (in Carrier and Wei, arXiv:cond-mat/0403409), while its gaps are usually too narrow, and its spin splittings have had only one test against measurement (Sakano et al., arXiv:1205.3005)."}, "notes": ["The bands, and so the gap, were made self-consistent with spin–orbit coupling, with no atom moved.", "Coordinates of k are in the reciprocal axes of the conventional cell.", "The remaining notes are on the crystal's structure and ground state.", "The gap of a halide in r²SCAN+rVV10 is typically 25 to 35% too narrow, by our tests.", "With spin–orbit coupling a gap in r²SCAN+rVV10 is usually too narrow, so it needn't be nearer the real one than the gap without."], "values": {"r²SCAN_gap_without_the_coupling_eV": 1.96, "r²SCAN_gap_with_the_coupling_eV": 1.71, "valence_top_at": "Γ", "conduction_bottom_at": "near k = (0, 0, 0.25)", "valence_spin_splitting_meV": 0, "valence_spin_splitting_coefficient_α_eV_Å": 0.17, "conduction_spin_splitting_meV": 210, "conduction_spin_splitting_coefficient_α_eV_Å": 1.4}, "structure": {"cell": {"a": 7.646, "c": 20.993}, "sites": [["Rb", "3a", 0, 0, 0], ["Na", "3a", 0, 0, 0.4846], ["Sn", "3a", 0, 0, 0.2863], ["Sn", "3a", 0, 0, 0.7971], ["Br", "9b", 0.0036, 0.592, 0.0578], ["Br", "9b", 0.0191, 0.3494, 0.8846]], "relaxed_in": "r²SCAN+rVV10", "starting_structure": "a calculated one from the Alexandria database"}, "ground_state": {"method": "r²SCAN+rVV10", "program": "dft", "energy_above_hull_meV_per_atom": 64, "magnetic_order": "none"}, "notes_on_the_results": {"notes": ["Without the coupling, neither edge is a threefold level that lies clear of the other bands, so no split-off energy is given.", "Spins at the valence edge: the band's two branches lie within 1 meV of each other. Near Γ they part by 2αk, with a linear coefficient α of 0.17 eV Å across [0 0 1] and 0.10 along it. The spins mix Rashba's pattern with a radial one. Their component along any one axis makes up at most 42% of their squared length, with each direction of k weighted by its splitting squared. Rashba's pattern makes up 46% of the spins' squared length, with the same weights.", "Spins at the conduction edge: the band's two branches lie 209 meV apart. The edge lies 0.075 Å⁻¹ from Γ, where time reversal makes them meet, and 58 meV lower than the band there. Near Γ they part by 2αk, with a linear coefficient α of 1.41 eV Å along [0 0 1] and 0.24 across it. The spins keep mostly to one axis, along [0 0 1]. Their component along it makes up 98% of their squared length, with each direction of k weighted by its splitting squared. But the spin–orbit field that splits the branches keeps less to one axis than the spins do, since they follow it more fully along some axes than along others. The field's share, which is the largest α² over the sum of α² along α's three principal axes, is 94%, and counts as the overall share. Rashba's pattern makes up 2% of the spins' squared length, with the same weights."]}, "run_times": {"this_property": ["r²SCAN single point, 2 runs (10 atoms): 8 s (3×3×3 k-mesh) and 24 s (5×5×5 k-mesh) on 4 vCPUs (Intel Xeon).", "r²SCAN single point with band energies, 5 runs (10 atoms, 3×3×3 k-mesh): from 12 s (bands at 7 k-points) to 35 s (bands at 51 k-points) on 4 vCPUs (Intel Xeon), summing to 1.8 min.", "r²SCAN+SOC single point with band energies (10 atoms, 3×3×3 k-mesh, with a search for the band edges over many further k-points): 22 s on 16 vCPUs (Intel Xeon).", "Together these used 15 vCPU-minutes."]}}